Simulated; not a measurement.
{"formula": "LiPbCrCl6", "space_group": "P-31c", "property": "altermagnetism and spin splitting", "method": {"name": "r²SCAN+U (U = 1 eV on Cr)", "program": "dft", "known_error": "Its classing of a given order agreed with a second analysis for all 137 antiferromagnets in our tests, so it is as sure as the calculated order and structure."}, "notes": ["These values belong to the calculated collinear order, which may well not be the real one, and another order would have others.", "The values leave out spin–orbit coupling.", "The remaining notes are on the crystal's structure and ground state.", "In our tests on five chlorides and bromides, the gap in r²SCAN with a U was up to 1.5 eV too narrow.", "r²SCAN+U can choose the wrong magnetic order, or give one to a crystal that really has none."], "structure": {"cell": {"a": 6.405, "c": 12.243}, "sites": [["Li", "2c", "1/3", "2/3", 0.25], ["Pb", "2b", 0, 0, 0], ["Cr", "2d", "2/3", "1/3", 0.25], ["Cl", "12i", 0.02, 0.377, 0.6388]], "relaxed_in": "r²SCAN+U (U = 1 eV on Cr)", "starting_structure": "a calculated one from the Alexandria database"}, "values": {"is_altermagnet": false, "largest_spin_moment_within_a_sphere_μB": 2.75}, "ground_state": {"method": "r²SCAN+U", "program": "dft", "energy_above_hull_meV_per_atom": 30, "magnetic_order": "antiferromagnetic"}, "notes_on_the_results": {"notes": ["In the calculated order, spins are opposed in 2/3 of the Cr–Cr pairs at 6.41 Å and in 2/3 at 7.15 Å. The real crystal's pattern can be another.", "It isn't an altermagnet, since a translation takes one spin's atoms to the other's, which makes the two spins' bands the same at every k-point. None of the orders that were searched is one."]}}